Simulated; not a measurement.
{"formula": "Na4YNp3Se8", "space_group": "R-3m", "property": "Bader charges", "method": {"name": "r²SCAN+rVV10, with Bader's analysis of the density", "program": "our DFT code", "known_error": "In our tests on over 100 crystals, our DFT code's and VASP's mean charges of an element differed by 0.01 e in the median, and by about 0.3 e at most, in perchlorates, where our DFT code's match a calculation with all the electrons."}, "notes": ["Sites are numbered by element in the order of the structure's list, and are given only where an element's atoms differ by 0.05 e or more.", "A Bader charge is not an oxidation state: in a salt it's usually smaller, and in an alloy it also counts how the atoms share the space.", "Our own script averages the atoms' charges, and gives any maximum of the density on a bond between two like atoms of a non-metal or metalloid to those atoms.", "The values leave out spin–orbit coupling.", "The remaining notes are on the crystal's structure and ground state.", "A partly filled 5f shell has several states in r²SCAN, and a calculation can end in one that is up to 0.1 eV per atom above the lowest, with another gap and another ranking of the magnetic orders.", "The ground state's moments on neptunium are the spins alone, without the orbital moments that spin–orbit coupling brings. The real moments on neptunium, and their order, may be quite different, or they may vanish.", "r²SCAN puts the filled 5f levels of neptunium too high and the empty ones too low, so the real gap may be much wider than r²SCAN's.", "r²SCAN+rVV10 can choose the wrong magnetic order, or give one to a crystal that really has none."], "caution": "The crystal's structure or ground state is in some doubt; see the notes after the results.", "values": {"mean_charges_e": {"Na": 0.86, "Y": 1.96, "Np": 1.78, "Se": -1.34}, "charges_of_unlike_sites_e": {"Se1": -1.3, "Se2": -1.36}, "mean_basin_volumes_Å3": {"Na": 9.6, "Y": 15.4, "Np": 21.9, "Se": 37.6}}, "structure": {"cell": {"a": 8.428, "c": 20.504}, "sites": [["Na", "3a", 0, 0, 0], ["Na", "9e", 0.5, 0, 0], ["Y", "3b", 0, 0, 0.5], ["Np", "9d", 0.5, 0, 0.5], ["Se", "6c", 0, 0, 0.246], ["Se", "18h", 0.1635, 0.8365, 0.5788]], "relaxed_in": "r²SCAN+rVV10", "starting_structure": "a calculated one from the Alexandria database"}, "ground_state": {"method": "r²SCAN+rVV10", "program": "our DFT code", "energy_above_hull_meV_per_atom": 1, "magnetic_order": "ferromagnetic", "kind_of_order_is_decided_in_this_method": false}, "notes_on_the_results": {"notes": ["The remaining notes are on the crystal's structure and ground state.", "The magnetic order is undecided, since the lowest states are too close to rank with confidence.", "The gap depends on the order: in r²SCAN+rVV10 and on the same k-points, another state, with opposed spins and no net moment, has a gap that is 0.15 eV wider."]}, "run_times": {"this_property": ["Our DFT code, r²SCAN+rVV10 single point with Bader charges (16 atoms, 98 k-points, spin-polarised): 3.0 min on 16 vCPUs (AMD EPYC)."]}}